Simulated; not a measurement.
{"formula": "Ba2Ag2SeSF2", "space_group": "P4mm", "property": "Pockels effect", "method": {"name": "r²SCAN perturbation theory for χ⁽²⁾, the Raman tensors, the Born charges and the vibrations at Γ, in a clamped cell at 0 K and at low optical frequency", "program": "The DFT code, with our own scripts for combining those by Veithen, Gonze and Ghosez's formula", "known_error": "In our tests on ten bulk crystals with gaps over 1.5 eV in r²SCAN, a main entry was typically 16% from the measured one and 0.6 to 1.3 times it, but three or four times off against films of AlN and GaN, and other entries were rougher."}, "notes": ["r is in Voigt's notation, with x, y and z along a, b and c. Symmetry gives the entries that aren't listed, and all change sign in the inverted crystal.", "Each largest value is over all polarisations of the light and directions of the field. The field's sense, which isn't given, is the one that makes r positive, and its parts' signs follow that.", "A field E changes the refractive index n by −n³rE/2.", "The remaining notes are on the crystal's structure and ground state.", "r²SCAN puts Cu's and Ag's filled d levels too high, so such a compound's gap is typically 0.6 to 1.1 eV too narrow, and can close."], "values": {"largest_r_pm_per_V": 0.53, "largest_n3r_pm_per_V": 6.33, "largest_n3r_over_the_permittivity_along_the_field_pm_per_V": 0.51, "of_the_largest_r": {"light_polarised": "at θ = 90° from z, at any φ", "field": "along c", "electrons_part_pm_per_V": 0.18, "ions_part_pm_per_V": 0.34, "clamped_permittivity_along_the_field": 12.5, "vibrations_that_give_most": [{"frequency_cm-1": 204, "part_pm_per_V": 0.63, "kinetic_energy": "65% on S and 19% on Se"}, {"frequency_cm-1": 136, "part_pm_per_V": -0.15, "kinetic_energy": "52% on Ba, 18% on Se, 14% on Ag and 13% on S"}]}, "r_pm_per_V": {"r13": -0.53, "r33": 0.3, "r51": -0.1}, "electrons_parts_pm_per_V": {"r13": -0.18, "r33": -0.1, "r51": -0.23}, "ions_parts_pm_per_V": {"r13": -0.34, "r33": 0.4, "r51": 0.13}, "refractive_indices_for_light_polarised": {"across c": 2.29, "along c": 2.039}}, "structure": {"cell": {"a": 4.297, "c": 9.445}, "sites": [["Ag", "2c", 0.5, 0, 0], ["Ba", "1a", 0, 0, 0.3258], ["Ba", "1b", 0.5, 0.5, 0.6508], ["Se", "1a", 0, 0, 0.8144], ["S", "1b", 0.5, 0.5, 0.1718], ["F", "2c", 0.5, 0, 0.4889]], "relaxed_in": "r²SCAN", "starting_structure": "a calculated one from the Open Quantum Materials Database"}, "ground_state": {"method": "r²SCAN", "program": "dft", "energy_above_hull_meV_per_atom": 2, "magnetic_order": "none"}, "notes_on_the_results": {"notes": ["The electrons' response keeps r²SCAN's own gap, which is about 1.8 eV on its k-mesh, though a mesh can miss the band edges. The cell is clamped, as above its acoustic resonances, so the part that a piezoelectric strain adds is left out.", "The product n³r is largest for about the same light and field as r.", "The ratio of n³r to the clamped permittivity along the field is largest for about the same light and field as r."]}, "run_times": {"this_property": ["r²SCAN DFPT Raman tensors and χ⁽²⁾ with their ground state (8 atoms, 108 k-points, 256-point k-mesh for the density and further k-points of its own for the field's response): 60 s on 16 vCPUs (AMD EPYC).", "r²SCAN DFPT Γ-point phonons, permittivity and Born charges with their ground state (8 atoms, 100 k-points, further k-points of its own for the field's response): 40 s on 16 vCPUs (Intel Xeon).", "Together these used 27 vCPU-minutes."]}}